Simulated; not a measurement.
{"formula": "GdRh3Si2", "space_group": "P6/mmm", "property": "optical response and colour of a metal", "method": {"name": "r²SCAN", "program": "dft", "known_error": "In our tests on 21 metals, its reflectance near 633 nm missed the measured one by 4 percentage points in the median, but by 19 to 28 in copper, TiN and AuAl₂, and in an earlier test by 38 in VN."}, "notes": ["The spectrum is that of independent particles, without local fields or spin–orbit coupling. The free electrons' damping isn't calculated, but taken as 0.1 eV. The transitions between bands are smeared by 0.1 eV, and their lifetimes, which would smooth peaks and dips, are left out.", "A reflectance is a flat surface's at normal incidence, and the colour is that of its mirror reflection in daylight. They and ε are means over polarisations. The film is free-standing and has that mean ε, and the sunlight is AM1.5G. The sphere is far smaller than the wavelength, and a value for a range is a mean over photon energy.", "These are the figures of the magnetic order that is given, and can change much with that order. The plasma energy and colour can be far off if the moments are false. r²SCAN misplaces the f levels of Gd, so the transitions from or to them are unreliable.", "The lowest plasmon is taken as the first energy at which ε₁ rises through zero with an ε₂ under 2, or under 5 if that zero is sharp. The strongest peak of energy loss can lie far higher. Over 8 eV ε₁ often grazes zero, so the plasmon can be many eV wide, and another zero could have counted. Its energy hasn't been tested against measurement.", "The remaining notes are on the crystal's structure and ground state.", "A real form can lie above another if it is made at high pressure or temperature. DFT can also misrank two forms, as r²SCAN puts rutile above anatase, and hcp Co above bcc.", "r²SCAN can choose the wrong magnetic order in a metal."], "structure": {"cell": {"a": 5.518, "c": 3.639}, "sites": [["Gd", "1a", 0, 0, 0], ["Rh", "3g", 0.5, 0, 0.5], ["Si", "2c", "1/3", "2/3", 0]], "relaxed_in": "r²SCAN", "starting_structure": "a calculated one from the Materials Project"}, "values": {"unscreened_plasma_energy_of_free_electrons_eV": 4.97, "least_unscreened_plasma_energy_over_polarisations_eV": 2.8, "polarisation_of_plasmon_and_onset": "along c", "lowest_plasmon_eV": 18.88, "interband_onset_eV": null, "reflectance_percent": {"450 nm": 43, "550 nm": 63, "633 nm": 63, "650 nm": 62}, "permittivity_at_633_nm": {"ε1": -0.04, "ε2": 18}, "interband_ε2": {"0.5 eV": 35, "0.75 eV": 37, "1 eV": 32, "1.25 eV": 25, "1.5 eV": 18, "2 eV": 18, "3 eV": 9.8, "5 eV": 6.9}, "plasmonic_quality_−ε1/ε2_at_633_nm": 0.0, "colour_CIELAB": {"L*": 83, "a*": -5, "b*": 16, "C*": 17}, "sunlight_absorbed_by_an_opaque_piece_percent": 39, "daylight_through_a_10_nm_film_percent": 27, "width_of_hyperbolic_range_eV": 0.0, "absorption_of_a_small_sphere_in_water_um2_per_um3": {"400 to 700 nm": 20, "700 to 1350 nm": 3.6}, "mean_interband_ε2_from_800_to_2500_nm": 30}, "ground_state": {"method": "r²SCAN", "program": "dft", "energy_above_hull_meV_per_atom": 51, "magnetic_order": "ferromagnetic"}, "notes_on_the_results": {"notes": ["The free electrons' plasma energy is 4.97 eV (2.8 across c and 7.6 along c). The plasmon is given for light polarised along c, where the crystal conducts best. That polarisation's ε₁ first rises through zero at 3.79 eV, but with an ε₂ of 7.9 that is too damped to count as a plasmon. The lowest zero that is sharp, or has little loss, is the plasmon at 18.88 eV.", "Up to 8 eV, the mean ε₂ of the transitions between bands has a local peak of 7.9 at 7.0 eV. For light polarised along c, the ε₂ of the transitions between bands is already over 1 at 0.3 eV, the lowest energy that is looked at, so no onset is given. A clear window, in which it stays under 1 just above the plasmon, is looked for only where the plasmon lies under 5 eV.", "At 633 nm, by axis, ε is 7.8 + 24i across c and −16 + 6.6i along c. Depending on the polarisation, it reflects 52% across c and 83% along c, a contrast of 31 points.", "The absorption of a small sphere of it in water has no strong, clear peak between 0.5 and 5 eV, but rises to 52 μm² per μm³ by 5 eV. The sphere's plasmon needs ε₁ near −3.5 and a small ε₂.", "From 0.44 eV to 2.18 eV, ε₁ is negative for one polarisation and positive for another, and that is the widest of several such stretches. But to count as hyperbolic it has to be larger in size than ε₂ in both, and no such range is 0.05 eV wide. Within that stretch it comes nearest at 0.60 eV, where ε is 18 + 26i across c and −167 + 86i along c.", "The remaining notes are on the crystal's structure and ground state.", "The crystal lies 51 meV per atom above another structure of this formula, one built by analogy with a form of CeRh₃Si₂, in space group Imma."]}, "run_times": {"this_property": ["r²SCAN single point with independent-particle optics (6 atoms, 2,304 k-points, 57 empty bands, spin-polarised): 35 min on 4 vCPUs (AMD EPYC)."]}}